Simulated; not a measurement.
{"series": "on bare Ta(110): MF₆ dissociates at its bond to F", "what_changes": "the central atom M", "about": "These values are gathered from the members' own records, and the series may have further members that aren't given here. A pair of members is compared in the methods that have both. The methods disagree on it if two put it in opposite orders, each by more than any stated margin, and it's otherwise too close to tell if one is within that margin. Signs are counted likewise. A percentage is null where the mean size is within the margin. Agreement between methods doesn't show that they're right.", "quantities": [{"quantity": "the adsorption energy, in eV", "methods_and_checks": ["Plane-wave PAW DFT on slabs in the DFT code, with no zero-point terms. A learned potential proposed the structures, r²SCAN+rVV10 converged them, and any other method is a single point on those. This sort of step missed our check against measurements. Against 10 barriers from the gas to the dissociation of H₂, CH₄ and NH₃ on elemental metals, derived from experiments, r²SCAN+rVV10 was off by 0.34 eV on average (55% of their mean size), and too low in 9. Of 24 differences over 0.3 eV between those cases, r²SCAN+rVV10 had the right sign in 24, and was off by 0.26 eV (35%) on average. Most of the references are for a rigid face, where ours relaxes. That of H₂ on Ru is on the way in from the gas, where ours is a later saddle. No precursor was checked. RPBE has no dispersion term, so can put a state that dispersion binds, as it does a large adsorbed molecule, far too high. The methods' agreement is therefore also counted without it."], "members": [{"member": "Mo", "note": "Its own record lists a doubt.", "r²SCAN+rVV10": -4.0, "rev-vdW-DF2": -3.05, "RPBE": -2.38}, {"member": "W", "note": "Its own record lists a doubt.", "r²SCAN+rVV10": -3.08, "rev-vdW-DF2": -2.32, "RPBE": -0.98}], "agreement": {"margin": 0.03, "all methods but RPBE": {"on_each_member's_sign": {"agree": 2, "disagree": 0}, "on_each_pair's_order": {"agree": 1, "disagree": 0}}, "all methods": {"on_each_member's_sign": {"agree": 2, "disagree": 0}, "on_each_pair's_order": {"agree": 1, "disagree": 0}}, "rev-vdW-DF2 against r²SCAN+rVV10": {"on_each_member's_sign": {"agree": 2, "disagree": 0}, "on_each_pair's_order": {"agree": 1, "disagree": 0}, "mean_difference": 0.855, "mean_absolute_difference_as_percent_of_the_mean_size": 24.2, "mean_absolute_difference_in_changes_between_members_as_percent_of_their_mean_size": 20.7}, "RPBE against r²SCAN+rVV10": {"on_each_member's_sign": {"agree": 2, "disagree": 0}, "on_each_pair's_order": {"agree": 1, "disagree": 0}, "mean_difference": 1.86, "mean_absolute_difference_as_percent_of_the_mean_size": 52.5, "mean_absolute_difference_in_changes_between_members_as_percent_of_their_mean_size": 52.2}}}, {"quantity": "the reaction energy, in eV", "methods_and_checks": ["Plane-wave PAW DFT on slabs in the DFT code, with no zero-point terms. A learned potential proposed the structures, r²SCAN+rVV10 converged them, and any other method is a single point on those. This sort of step missed our check against measurements. Against 10 barriers from the gas to the dissociation of H₂, CH₄ and NH₃ on elemental metals, derived from experiments, r²SCAN+rVV10 was off by 0.34 eV on average (55% of their mean size), and too low in 9. Of 24 differences over 0.3 eV between those cases, r²SCAN+rVV10 had the right sign in 24, and was off by 0.26 eV (35%) on average. Most of the references are for a rigid face, where ours relaxes. That of H₂ on Ru is on the way in from the gas, where ours is a later saddle. No precursor was checked. RPBE has no dispersion term, so can put a state that dispersion binds, as it does a large adsorbed molecule, far too high. The methods' agreement is therefore also counted without it."], "members": [{"member": "Mo", "note": "Its own record lists a doubt.", "r²SCAN+rVV10": -6.74, "rev-vdW-DF2": -5.68, "RPBE": -4.39}, {"member": "W", "note": "Its own record lists a doubt.", "r²SCAN+rVV10": -5.06, "rev-vdW-DF2": -4.17, "RPBE": -2.82}], "agreement": {"margin": 0.03, "all methods but RPBE": {"on_each_member's_sign": {"agree": 2, "disagree": 0}, "on_each_pair's_order": {"agree": 1, "disagree": 0}}, "all methods": {"on_each_member's_sign": {"agree": 2, "disagree": 0}, "on_each_pair's_order": {"agree": 1, "disagree": 0}}, "rev-vdW-DF2 against r²SCAN+rVV10": {"on_each_member's_sign": {"agree": 2, "disagree": 0}, "on_each_pair's_order": {"agree": 1, "disagree": 0}, "mean_difference": 0.975, "mean_absolute_difference_as_percent_of_the_mean_size": 16.5, "mean_absolute_difference_in_changes_between_members_as_percent_of_their_mean_size": 10.1}, "RPBE against r²SCAN+rVV10": {"on_each_member's_sign": {"agree": 2, "disagree": 0}, "on_each_pair's_order": {"agree": 1, "disagree": 0}, "mean_difference": 2.29, "mean_absolute_difference_as_percent_of_the_mean_size": 38.9, "mean_absolute_difference_in_changes_between_members_as_percent_of_their_mean_size": 6.5}}}]}